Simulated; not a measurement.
{"material": "amorphous SiO₂/largely crystalline HfO₂ with an oxide layer of 50% Ga and 50% Mo", "family": "dipole layers between amorphous silica and largely crystalline hafnia", "design": {"dopant": "Ga", "codopant": "Mo", "share": 50}, "added_cations_1e14_per_cm2": {"Ga": 3.63, "Mo": 3.63}, "method": "Learned potentials made this structure. NEP89 quenched the two films, and PET-MAD relaxed them, and then, with every mass set to 25 u, melted the middle of the stack at 5000 K, held it at 3200 K for 4.5 ps, cooled it to 1400 K in 9 ps and then to 100 K, and relaxed it. r²SCAN at 500 eV (PAW, Γ point, dipole correction) then relaxed it for up to 12 steps, towards 0.12 eV/Å. Atoms tagged 0 stayed where the potentials put them, and those tagged 2 moved as one body. The undoped stacks' and crystalline oxides' values were calculated beforehand in the DFT code, with the same PAW files. A threshold shift is the vacuum step of a blank, which is the same stack with a layer of HfO₂, less this stack's.", "check_against_measurements": "This method missed its check: for six elements, differences between mean shifts were 0.32 V off, where 0.25 was allowed and predicting no change gives 0.44. That supports a large change's direction, and not its size. The other quantities are unchecked. No measured shift was compared for Ga. No measured shift was compared for Mo.", "limits": "There is no silicon channel, gate metal or fixed charge, and the layer was put at the interface by hand. The potentials have no explicit long-range electrostatics. PET-MAD's energies favour large dipoles more than r²SCAN's do, so it probably exaggerates differences between layers. The slab's free faces can set its gap. The melt's height is fixed by an assumed volume for each oxide, which the added thickness mostly repeats.", "note": "This is one small glass. Its step scatters from glass to glass by 0.6 to 1.2 V, depending on the layer, so only the mean of many is a prediction. A state's shares are as the DFT code divides it among the atoms, and another division would give other shares.", "zero_of_the_shifts": "The blank only adds HfO₂ to HfO₂, which should shift nothing, yet its vacuum step lies 0.26 ± 0.05 V from that of the stack with no layer, for an unknown cause. So the zero of these shifts is unsure by about that much, and those from the blank were mostly more negative than the measured ones.", "threshold_shift_of_all_cells_V": {"mean": -0.004, "standard_error": 0.075, "cells": 128, "mean_from_the_stack_with_no_layer": 0.261}, "r2SCAN": {"vacuum_step_hafnia_less_silica_eV": -1.028, "slab_gap_eV": 2.097, "highest_filled_state_shares": {"O": 0.96, "Si": 0.0, "Hf": 0.04, "Ga": 0.0, "Mo": 0.0}, "lowest_empty_state_shares": {"O": 0.35, "Si": 0.01, "Hf": 0.0, "Ga": 0.03, "Mo": 0.6}, "threshold_shift_V": -0.473, "largest_force_left_eV_per_angstrom": 0.103, "dopants": {"Ga": {"effective_coordination_number": 4.37, "oxygen_bond_angstrom": 1.885, "share_of_its_oxygens_on_Si": 0.15, "share_of_its_oxygens_on_Hf": 0.54}, "Mo": {"effective_coordination_number": 4.36, "oxygen_bond_angstrom": 1.815, "share_of_its_oxygens_on_Si": 0.22, "share_of_its_oxygens_on_Hf": 0.44}}, "Si_O_Si_bridges": 44, "oxygens_on_one_Si": 8, "O_O_bonds": 0}, "structure_from_the_learned_potentials": {"cell_angstrom": [10.5, 10.5, 30.0], "elements": "O Si O O O O Si O O O Si O O O Si O O Si O Si O Si O O O Si O Si Si O Si Si O O O O Si O O O O O Si O O O O O Si Si Si Si O O O O O O O O Si O O Si Si Si O O Si O Si O O Hf O Hf Hf Hf Hf O Hf O Hf Hf O O Hf O Hf O Hf O Hf O O Hf O O O Hf O Hf O O O O O O O O O O Hf O O O O O O O O O O O Hf Hf Hf O Hf O O Hf O O O O Hf O Hf O Hf O O O O O O Ga O O Mo O Ga Mo O O Ga O O O Mo O O Mo O Ga O O O O", "tags": "01010000100110100100010101110100001000111101111011010101101111101001001111221122122112121211222211111221222112212122211112221221111212111222212111111111111111111111111111", "positions_angstrom": [[2.121, 7.28, 5.375], [6.445, 9.297, 9.907], [10.264, 1.556, 8.11], [9.804, 6.353, 16.918], [2.691, 8.242, 7.865], [8.355, 8.876, 6.93], [4.831, 10.38, 6.259], [0.05, 10.174, 6.15], [5.833, 1.726, 12.425], [6.27, 8.581, 8.498], [0.687, 0.964, 6.887], [2.496, 8.877, 11.254], [1.463, 2.357, 10.0], [10.127, 7.461, 5.746], [2.164, 7.304, 11.284], [0.096, 8.623, 8.162], [5.405, 4.219, 6.525], [5.832, 4.935, 10.139], [1.073, 3.748, 7.715], [0.381, 2.865, 8.87], [3.674, 9.359, 5.681], [8.414, 3.639, 10.737], [3.021, 3.514, 5.852], [7.84, 8.666, 10.454], [0.8, 4.905, 5.391], [6.017, 6.357, 15.089], [6.609, 5.614, 13.766], [4.352, 1.361, 13.025], [0.868, 6.426, 5.959], [7.072, 3.933, 9.854], [1.425, 3.586, 6.14], [3.498, 0.993, 8.482], [4.831, 1.484, 5.785], [4.603, 10.494, 7.851], [6.616, 0.414, 10.176], [6.742, 6.724, 6.768], [9.913, 8.779, 6.7], [4.023, 2.496, 8.084], [3.465, 0.507, 10.033], [1.977, 4.268, 11.605], [7.668, 10.258, 12.488], [8.031, 0.239, 17.202], [6.857, 8.356, 7.012], [4.63, 4.172, 10.933], [7.978, 7.466, 12.704], [9.702, 3.625, 9.737], [6.349, 6.109, 11.136], [1.055, 6.288, 7.578], [3.475, 4.822, 11.853], [7.384, 5.991, 12.382], [1.317, 7.613, 8.468], [8.353, 8.863, 11.969], [0.813, 2.128, 5.737], [1.18, 6.984, 12.534], [2.126, 0.716, 7.629], [4.091, 10.324, 12.587], [3.15, 2.159, 12.252], [6.137, 9.443, 6.016], [8.448, 4.82, 11.903], [1.346, 7.032, 9.947], [3.806, 9.807, 11.09], [8.209, 2.175, 11.416], [3.778, 4.645, 13.473], [5.452, 5.758, 7.138], [7.074, 1.041, 11.631], [3.242, 7.932, 6.347], [4.287, 6.706, 6.532], [5.066, 8.901, 10.663], [4.372, 2.923, 6.541], [5.309, 5.519, 8.745], [1.726, 2.642, 11.598], [0.735, 7.473, 19.221], [3.389, 7.508, 20.281], [6.233, 4.071, 20.124], [2.626, 3.482, 22.604], [4.376, 4.896, 23.09], [3.023, 3.943, 20.084], [4.296, 1.354, 16.647], [4.375, 10.143, 23.103], [6.13, 6.008, 22.809], [4.701, 5.744, 17.863], [9.624, 3.478, 22.608], [0.875, 4.893, 23.09], [1.709, 7.558, 21.024], [4.042, 2.067, 20.52], [2.625, 0.756, 22.807], [0.931, 2.381, 17.726], [4.374, 8.769, 24.575], [8.687, 0.916, 19.311], [7.872, 3.52, 24.562], [2.436, 0.72, 20.124], [1.036, 1.336, 15.964], [9.626, 2.227, 24.191], [2.625, 8.73, 22.62], [4.372, 3.524, 24.56], [0.877, 10.141, 23.103], [0.06, 0.359, 18.722], [2.51, 9.717, 18.789], [3.38, 7.476, 17.279], [9.788, 4.11, 20.516], [9.98, 7.631, 14.581], [7.878, 4.894, 23.093], [0.875, 6.328, 24.62], [0.854, 8.648, 16.789], [4.376, 1.085, 24.62], [6.123, 3.483, 22.606], [6.123, 8.731, 22.62], [1.039, 5.194, 20.953], [4.203, 10.022, 20.835], [0.876, 1.083, 24.621], [0.878, 3.522, 24.56], [5.202, 0.124, 18.435], [2.626, 7.474, 24.199], [9.261, 4.731, 18.724], [7.881, 6.327, 24.623], [9.625, 0.75, 22.812], [6.128, 0.756, 22.809], [8.299, 4.011, 16.151], [2.745, 5.436, 18.672], [0.561, 10.237, 14.167], [1.419, 2.628, 19.844], [9.627, 6.006, 22.805], [9.624, 8.727, 22.618], [4.376, 6.329, 24.619], [5.706, 0.787, 20.271], [7.874, 10.141, 23.105], [6.126, 2.231, 24.19], [7.937, 4.776, 20.977], [1.343, 6.318, 17.458], [4.64, 3.881, 18.76], [7.542, 10.404, 20.609], [2.626, 2.232, 24.189], [6.883, 2.267, 19.533], [2.624, 6.008, 22.804], [2.804, 1.604, 18.038], [1.183, 9.766, 20.981], [4.264, 8.734, 18.96], [7.876, 1.082, 24.625], [9.627, 7.474, 24.199], [0.876, 8.769, 24.575], [6.128, 7.477, 24.2], [6.769, 5.08, 18.395], [7.871, 8.768, 24.576], [5.568, 7.335, 18.635], [4.536, 4.872, 21.028], [3.481, 3.308, 16.243], [9.259, 2.33, 17.683], [0.751, 9.19, 18.515], [1.01, 4.245, 17.265], [2.169, 5.929, 15.56], [2.779, 4.345, 15.005], [1.379, 3.5, 14.463], [1.595, 10.007, 15.783], [8.339, 5.375, 17.221], [9.45, 2.223, 20.412], [8.924, 1.664, 14.806], [3.722, 8.242, 15.58], [7.224, 6.532, 16.196], [4.28, 1.535, 14.606], [6.308, 2.071, 16.394], [8.075, 1.789, 16.371], [4.932, 5.426, 15.893], [5.261, 7.759, 14.788], [0.543, 8.398, 13.57], [3.484, 10.046, 16.162], [0.275, 1.621, 14.199], [2.233, 8.458, 14.484], [0.497, 2.072, 12.46], [3.472, 6.4, 11.479], [9.962, 9.015, 12.142]]}, "structure_after_r2SCAN": {"cell_angstrom": [10.5, 10.5, 30.0], "elements": "O Si O O O O Si O O O Si O O O Si O O Si O Si O Si O O O Si O Si Si O Si Si O O O O Si O O O O O Si O O O O O Si Si Si Si O O O O O O O O Si O O Si Si Si O O Si O Si O O Hf O Hf Hf Hf Hf O Hf O Hf Hf O O Hf O Hf O Hf O Hf O O Hf O O O Hf O Hf O O O O O O O O O O Hf O O O O O O O O O O O Hf Hf Hf O Hf O O Hf O O O O Hf O Hf O Hf O O O O O O Ga O O Mo O Ga Mo O O Ga O O O Mo O O Mo O Ga O O O O", "tags": "01010000100110100100010101110100001000111101111011010101101111101001001111221122122112121211222211111221222112212122211112221221111212111222212111111111111111111111111111", "positions_angstrom": [[2.121, 7.28, 5.375], [6.501, 9.364, 9.87], [10.264, 1.556, 8.11], [10.143, 6.825, 16.734], [2.691, 8.242, 7.865], [8.355, 8.876, 6.93], [4.831, 10.38, 6.259], [0.05, 10.174, 6.15], [5.901, 1.869, 12.245], [6.27, 8.581, 8.498], [0.687, 0.964, 6.887], [2.538, 9.03, 11.268], [1.511, 2.419, 9.966], [10.127, 7.461, 5.746], [2.194, 7.457, 11.311], [0.096, 8.623, 8.162], [5.405, 4.219, 6.525], [5.925, 5.055, 10.148], [1.073, 3.748, 7.715], [0.381, 2.865, 8.87], [3.674, 9.359, 5.681], [8.482, 3.714, 10.712], [3.021, 3.514, 5.852], [7.94, 8.786, 10.374], [0.8, 4.905, 5.391], [6.282, 6.709, 14.968], [6.768, 5.843, 13.676], [4.452, 1.556, 12.924], [0.868, 6.426, 5.959], [7.127, 4.013, 9.856], [1.425, 3.586, 6.14], [3.498, 0.993, 8.482], [4.831, 1.484, 5.785], [4.603, 10.494, 7.851], [6.679, 0.489, 10.071], [6.742, 6.724, 6.768], [9.913, 8.779, 6.7], [4.023, 2.496, 8.084], [3.516, 0.589, 10.04], [2.093, 4.445, 11.467], [7.703, 10.352, 12.408], [8.294, 0.861, 17.275], [6.857, 8.356, 7.012], [4.77, 4.372, 11.062], [8.26, 7.577, 12.582], [9.742, 3.694, 9.691], [6.535, 6.278, 11.034], [1.055, 6.288, 7.578], [3.545, 5.024, 11.88], [7.562, 6.139, 12.289], [1.317, 7.613, 8.468], [8.491, 9.018, 11.873], [0.813, 2.128, 5.737], [1.25, 7.257, 12.616], [2.126, 0.716, 7.629], [4.162, 10.497, 12.58], [3.212, 2.33, 12.199], [6.137, 9.443, 6.016], [8.56, 4.899, 11.861], [1.361, 7.137, 9.986], [3.878, 9.917, 11.109], [8.304, 2.232, 11.343], [3.701, 4.908, 13.507], [5.452, 5.758, 7.138], [7.141, 1.128, 11.52], [3.242, 7.932, 6.347], [4.287, 6.706, 6.532], [5.144, 9.012, 10.692], [4.372, 2.923, 6.541], [5.309, 5.519, 8.745], [1.807, 2.833, 11.524], [1.097, 8.034, 19.172], [3.867, 8.089, 20.109], [6.597, 4.671, 20.058], [3.033, 4.151, 22.485], [4.784, 5.565, 22.971], [3.373, 4.537, 20.058], [4.615, 1.768, 16.504], [4.783, 10.812, 22.984], [6.538, 6.677, 22.69], [5.005, 6.305, 17.791], [10.032, 4.147, 22.489], [1.283, 5.563, 22.971], [2.209, 8.222, 20.89], [4.472, 2.664, 20.444], [3.033, 1.425, 22.688], [1.284, 2.828, 17.627], [4.782, 9.438, 24.456], [9.079, 1.534, 19.238], [8.279, 4.19, 24.444], [2.875, 1.287, 20.001], [1.357, 1.686, 15.908], [10.034, 2.896, 24.073], [3.032, 9.399, 22.501], [4.78, 4.193, 24.442], [1.284, 10.811, 22.984], [0.413, 0.905, 18.633], [2.837, 10.21, 18.72], [3.645, 7.92, 17.156], [10.154, 4.784, 20.402], [10.117, 8.239, 14.563], [8.285, 5.563, 22.974], [1.283, 6.997, 24.502], [1.163, 9.102, 16.732], [4.784, 1.754, 24.501], [6.53, 4.153, 22.487], [6.531, 9.4, 22.501], [1.468, 5.755, 20.843], [4.601, 10.617, 20.695], [1.284, 1.753, 24.503], [1.286, 4.192, 24.442], [5.57, 0.702, 18.305], [3.034, 8.144, 24.08], [9.698, 5.301, 18.568], [8.289, 6.997, 24.504], [10.033, 1.42, 22.693], [6.535, 1.425, 22.69], [8.544, 4.464, 16.098], [3.012, 5.944, 18.586], [0.835, 10.667, 14.025], [1.877, 3.161, 19.676], [10.035, 6.675, 22.686], [10.032, 9.396, 22.499], [4.783, 6.998, 24.5], [6.102, 1.368, 20.151], [8.282, 10.81, 22.986], [6.534, 2.901, 24.071], [8.31, 5.428, 20.858], [1.665, 6.874, 17.361], [5.002, 4.479, 18.705], [7.953, 11.047, 20.562], [3.034, 2.902, 24.07], [7.266, 2.874, 19.445], [3.032, 6.677, 22.686], [3.158, 2.035, 17.903], [1.59, 10.404, 20.88], [4.641, 9.333, 18.698], [8.284, 1.752, 24.506], [10.035, 8.143, 24.08], [1.284, 9.438, 24.456], [6.535, 8.146, 24.082], [7.167, 5.697, 18.315], [8.279, 9.437, 24.458], [5.949, 7.967, 18.314], [4.92, 5.524, 20.921], [3.727, 3.672, 16.03], [9.65, 2.88, 17.559], [1.076, 9.732, 18.428], [1.48, 4.67, 16.952], [2.398, 6.451, 15.452], [2.691, 4.713, 15.07], [1.307, 3.877, 14.42], [1.941, 10.389, 15.65], [8.652, 5.909, 17.088], [9.901, 2.899, 20.241], [9.158, 2.039, 14.778], [3.991, 8.598, 15.403], [7.587, 6.982, 15.946], [4.492, 1.803, 14.487], [6.566, 2.555, 16.254], [8.348, 2.357, 16.323], [5.266, 5.846, 15.898], [5.508, 8.082, 14.598], [0.706, 8.843, 13.479], [3.852, 10.378, 16.138], [0.488, 2.032, 14.179], [2.46, 8.899, 14.4], [0.556, 2.386, 12.406], [3.53, 6.595, 11.482], [10.088, 9.324, 12.03]]}, "run_times": ["melt and quench of 2 cells with the learned potential PET-MAD, 64 runs (170 atoms): 2,516 to 6,238 s each on 4 vCPUs (AMD EPYC, Intel Xeon).", "r²SCAN relaxation, 128 runs (170 atoms): 104 to 777 s each on 16 vCPUs (AMD EPYC, Intel Xeon).", "HSE06 single point, 4 runs (170 atoms): 717 to 987 s each on 16 vCPUs (AMD EPYC, Intel Xeon)."]}